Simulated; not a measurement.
{"formula": "(NH4)2PtCl6", "space_group": "Fm-3m", "property": "band gap under pressure", "method": {"name": "r²SCAN+rVV10, from cells of slightly less and more volume with the shape and atoms relaxed, at 0 K", "program": "dft", "known_error": "In our tests of r²SCAN on nine mostly stiff crystals without moments, the gap's dE/d ln V was on average 1.0 eV from the measured one and its dE/dP 7 meV per GPa, though a soft crystal's error per GPa can be many times that."}, "notes": ["Its molecules, chains or layers are only weakly bound to one another, so the modulus, and any slope per GPa, is rough.", "The slopes leave out spin–orbit coupling, which can change them.", "The remaining notes are on the crystal's structure and ground state.", "With spin–orbit coupling a gap in r²SCAN+rVV10 is usually too narrow, so it needn't be nearer the real one than the gap without."], "caution": "The crystal's structure or ground state is in some doubt; see the notes after the results.", "values": {"gap_slope_with_pressure_meV_per_GPa": -76.7, "gap_slope_with_log_volume_eV": 1.79, "least_direct_gap_slope_with_log_volume_eV": 1.79, "hydrostatic_bulk_modulus_GPa": 23.3}, "structure": {"cell": {"a": 9.724}, "sites": [["N", "8c", 0.25, 0.25, 0.25], ["H", "32f", 0.3108, 0.3108, 0.3108], ["Pt", "4a", 0, 0, 0], ["Cl", "24e", 0.2397, 0, 0]], "relaxed_in": "r²SCAN+rVV10", "starting_structure": "a calculated one from the Open Quantum Materials Database"}, "ground_state": {"method": "r²SCAN+rVV10", "program": "dft", "energy_above_hull_meV_per_atom": 5, "band_gap_eV": 1.91, "band_gap_with_spin_orbit_eV": 1.78, "magnetic_order": "none"}, "notes_on_the_results": {"notes": ["With 2% less and more volume (steps of 0.02 in ln V), and the shape and atoms relaxed, the pressure changes by +0.50 and −0.43 GPa, which is a bulk modulus of 23.3 GPa.", "The r²SCAN+rVV10 gap changes by −35 meV when squeezed and by +36 meV when stretched, so dE/d ln V is 1.79 eV and dE/dP is −76.7 meV per GPa.", "The gap stays direct, so the least direct gap has nearly the same slope.", "The remaining notes are on the crystal's structure and ground state.", "The crystal lies 5 meV per atom above another structure of this formula, one built by analogy with a form of N₂H₈PdCl₆, in space group P2_1/c.", "In our tests on crystals of molecules, so narrow a gap in r²SCAN+rVV10 was typically 25 to 40% narrower than HSE06's."]}, "run_times": {"this_property": ["r²SCAN+rVV10 relaxation in a fixed cell, 3 runs (17 atoms, 6×6×6 k-mesh): from 6 s (1 step) to 9 s (4 steps) on 16 vCPUs (Intel Xeon), summing to 22 s.", "r²SCAN+rVV10 single point with band energies, 3 runs (17 atoms, 4×4×4 k-mesh, bands at 22 k-points): 8 to 9 s each on 4 vCPUs (Intel Xeon), summing to 26 s.", "Together these used 7.6 vCPU-minutes."]}}